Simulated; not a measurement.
{"formula": "Ca3Zn3Te2O12", "space_group": "Ia-3d", "property": "point defect", "of": {"defect": "Zn vacancy"}, "method": {"name": "r²SCAN supercell at one k-point, searched from several starting structures in PBEsol, corrected for its size, and set against HSE06's band edges", "program": "VASP 6.6.1, with our DFT code for the band edges and the permittivity, and pydefect 0.10.1 for the correction", "known_error": "This sort of defect wasn't checked systematically, but donors' levels deeper than 0.1 eV were 0.4 eV from measured ones on average, and anion vacancies' 0.6 eV, and localised holes were up to 0.8 eV too deep; formation energies were 0.5 eV off for Schottky and Frenkel pairs, nearly all in halides, and a like calculation of neutral oxygen vacancies was 0.8 eV off."}, "notes": ["At a charge of 0 or above, the vacancy's holes can bond the anions around it in many ways. So further starting structures brought those anions together, or moved one towards the empty site. The most promising new structures, if any, were also relaxed in r²SCAN, and count where it finds them clearly lower. A still lower one isn't ruled out.", "The remaining notes are on the crystal's structure and ground state.", "The gap in r²SCAN is typically 20 to 30% too narrow, by our tests."], "caution": "Some of these results are doubtful; see the notes after them.", "values": {"host_band_gap_eV": 4.23, "stable_charges": null, "transition_levels": [{"charges": "+4/+2", "above_valence_band_eV": 0.42, "below_conduction_band_eV": 3.81}, {"charges": "+2/+1", "above_valence_band_eV": 1.24, "below_conduction_band_eV": 2.99}, {"charges": "+1/0", "above_valence_band_eV": null, "below_conduction_band_eV": null}, {"charges": "0/-1", "above_valence_band_eV": null, "below_conduction_band_eV": null}, {"charges": "-1/-2", "above_valence_band_eV": 2.0, "below_conduction_band_eV": 2.23, "kind": "hole localised at the defect"}], "formation_energy_with_fermi_level_at_valence_band_top_eV": {"+4": 0.74, "+2": 1.59, "+1": 2.83, "0": null, "-1": 5.37, "-2": 7.37}, "formation_energy_with_fermi_level_in_mid_gap_eV": 3.14, "growth_for_these_energies": {"favours_the_defect": "most", "chemical_potentials_from_elements_at_0_K_eV": {"Zn": -2.64}, "in_equilibrium_with": ["O₂ gas at 1000 K and 1 bar", "solid Ca₅Te₃O₁₄ from the Materials Project", "solid Ca₄Te₅O₁₄ from the Materials Project"]}, "opposite_growth": {"chemical_potentials_from_elements_at_0_K_eV": {"Zn": -1.25}, "in_equilibrium_with": ["elemental Te", "solid Ca₃TeO₆ (structure by analogy)", "solid ZnO from the Materials Project"], "adds_to_formation_energy_eV": 1.39}, "unpaired_electrons": {"+4": 0, "+2": 0, "+1": 1, "0": 0, "-1": 1, "-2": 0}, "capture_of_a_carrier": {"charge_before": -1, "captures": "electron", "zero_phonon_line_eV": 2.23, "relaxation_energy_eV": 1.2, "mean_phonon_energy_meV": 58, "huang_rhys_factor": 20.8, "classical_barrier_to_nonradiative_capture_eV": 0.22, "emission_peak_if_radiative_eV": 1.02, "emission_width_at_300_K_eV": 0.69}}, "structure": {"cell": {"a": 12.575}, "sites": [["Ca", "24c", 0.125, 0, 0.25], ["Zn", "24d", 0.375, 0, 0.25], ["Te", "16a", 0, 0, 0], ["O", "96h", 0.0268, 0.0499, 0.6429]], "relaxed_in": "r²SCAN", "starting_structure": "a measured one from the Crystallography Open Database"}, "ground_state": {"method": "r²SCAN", "program": "our DFT code", "energy_above_hull_meV_per_atom": 0, "magnetic_order": "none"}, "notes_on_the_results": {"notes": ["Charges from +4 to −2 were calculated, in a supercell of 80 atoms whose images lie 10.9 Å apart. There, at one mean-value k-point, away from Γ, VASP relaxed 43 defect structures with PBEsol, and then, with r²SCAN, the best at each charge that the defect held. A relaxation stops, often at its first step in the second functional, once it is predicted to gain under 4 meV more in the first or 8 meV in the second, and that gain is counted. One that runs out of steps may have up to 50 meV left. The size correction (after Kumagai and Oba) uses a static permittivity of 10.1.", "Aligned by the mean electrostatic potential, HSE06's valence-band top lies 0.88 eV below r²SCAN's, and its conduction-band bottom 0.35 eV above r²SCAN's, whose gap is 3.00 eV with the supercell's settings. These values leave out spin–orbit coupling, which hardly changes the ground state's gap. Unless it is said below, a deep level stays put while those edges move, so its depth changes by that edge's shift.", "The level (+4/+2) is where those two charges cross, but the charge +3 may be stable between them, since no state was found that holds its electron, but with a calculated band mass of 0.39 free-electron masses that would be bound too tightly for a hydrogen-like model. The charge of +2 may not be stable at all, since the state at a charge of +3 may lie lower. The charges' crossing (+1/−2) lies 1.51 eV above the valence-band top. At the level (−1/−2) the hole is localised on a single O (one with 2 Ca and 1 Te neighbours). Its energy is taken from the orbital that it empties, in the distorted cell with that orbital filled, since r²SCAN would spread it out, and moves with the valence-band top from r²SCAN to HSE06.", "At a charge of −2, its 4 nearest O (at first 1.93 Å away) move about 0.05 Å outwards. At a charge of +1, with one unpaired electron and 80% of the atoms' spin on two O, one O atom nearby moves 1.7 Å, and then has 1 O at 1.38 Å. At a charge of +2, one O atom nearby moves 1.9 Å, into the empty site, and then has 2 O at 1.42 to 1.51 Å. At a charge of +4, one O atom nearby moves 1.8 Å, into the empty site, and then has 2 O at 1.43 Å, while one other O atom moves 1.6 Å towards the site, and 4 atoms have between them formed 3 O–O bonds of 1.43 Å. At a charge of −1 the defect has the localised hole. 73% of its orbital is on one O, with 14% on another O nearby. The first O's bond to Te, of 1.86 Å, lengthens by 0.09 Å, and its 2 bonds to Ca, of 2.33 to 2.42 Å, lengthen by 0.13 Å.", "At a charge of −1 the defect can capture an electron from the conduction-band bottom, which frees 2.23 eV. The atoms then move, by 2.4 amu^½ Å in mass-weighted distance, and give 1.20 eV to phonons, so the emission peaks at 1.02 eV. Of that relaxation, 0.34 eV is the correction for the cell's size, mostly for the ions' polarisation beyond it. The motion and its forces are only those within the cell. By the forces that set off that motion, the phonons' mean energy is 58 meV, and so the Huang–Rhys factor is 21. That makes the band 0.62 eV wide at half its height in the cold, and 0.69 eV at 300 K. The two states' parabolas cross 0.22 eV up, which is the classical barrier to capture without light. Any error in HSE06's gap passes into these energies. Stiff modes rule the phonons' mean energy, so the Huang–Rhys factor is a lower bound. In our tests in GaN, this method's emission peaks were 0.15 to 0.9 eV too low.", "These further numbers aren't settled. A state at a charge of +3 isn't counted, since this method can't put a further, loosely held hole on the same footing as the trapped first one. If it is counted, then by r²SCAN's own states, at +4, +3, +2, +1, 0, −1 and −2, without the trapped one, the metastable (+4/+3) lies 0.43 eV above the valence-band top.", "The closed shell at a charge of 0 came out unstable beside a stable open one, from whose structure it wasn't started. So a lower form or spin of it may have been missed, and its energy and levels aren't settled. By this method a hole also traps itself in the perfect crystal, by 0.45 eV, so no more than the rest of its depth binds it to the defect.", "These numbers aren't settled, and are only for information. The charges that came out stable are +4, +2, +1, −1 and −2. With the Fermi level at the valence-band top, the formation energy came out at 4.95 eV at a charge of 0. Counted from the valence-band top, the runs put the level (+1/−1) at 1.27 eV.", "O₂ is taken as no richer than at 1000 K and 1 bar, and all else is at 0 K. With the Fermi level less than 0.55 eV below the conduction-band bottom its energy is below zero, so it would form until it had pushed the Fermi level back.", "The size correction reaches 2.2 eV, so the energy at a charge of +4 is less sure. The level (+4/+2) lies inside r²SCAN's own valence band, and would leave the gap if it moved with that edge to HSE06's. By this method, the last hole at a charge of +4 is bound hardly more deeply, if at all, than one that traps itself in the perfect crystal, which gains 0.45 eV with its self-interaction avoided. So it may belong or pass to the host, and that charge may not be stable. Its structure at a charge of 0 isn't described here, and may differ by bonds that are broken or made. Only the nearest neighbours are listed, so longer bonds may be left out. HSE06 often makes so wide a gap too narrow, by a few tenths of an eV or, in the widest, by over 2 eV, so levels may lie further from one edge or both than is given, and one just inside the true gap may be missed. The edges' error also passes into the formation energies of charged states, and of those with a shallow or localised carrier."]}, "run_times": {"this_property": ["Our DFT code, r²SCAN single point (80 atoms, 3×3×3 k-mesh): 11 s on 16 vCPUs (AMD EPYC).", "Our DFT code, HSE06 single point (80 atoms, 2×2×2 k-mesh): 2.8 min on 32 vCPUs (AMD EPYC).", "Our DFT code, r²SCAN single point with band energies (80 atoms, 3×3×3 k-mesh, bands at 4 k-points): 17 s on 16 vCPUs (AMD EPYC).", "Our DFT code, r²SCAN DFPT Γ-point phonons, permittivity and Born charges with their ground state (80 atoms, 3×3×3 k-mesh, further k-points of its own for the field's response): 24 min on 16 vCPUs (Intel Xeon).", "pydefect, finite-size charge corrections, 51 runs: 2 to 4 s each on 4 vCPUs, summing to 2.2 min.", "Its runs, timed or not, include those on the perfect crystal, and any on an element, but not those behind its hull of competing phases."]}}